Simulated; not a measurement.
{"formula": "Ga2AlN3", "space_group": "Imm2", "property": "point defect", "of": {"defect": "Ga on Al's site"}, "method": {"name": "DD-RSH-CAM supercell at one k-point, with the atoms held where r²SCAN left them after a search in PBEsol, and corrected for its size", "program": "VASP 6.6.1, with our DFT code for the band gap and the permittivities, and pydefect 0.10.1 for the correction", "known_error": "This sort of defect wasn't checked systematically, but donors' levels deeper than 0.1 eV were 0.4 eV from measured ones on average, and anion vacancies' 0.2 eV."}, "notes": ["An electron that might trap itself beside it wasn't sought. Only the nearest neighbours are listed, so longer bonds may be left out.", "The remaining notes are on the crystal's structure and ground state.", "The gap in r²SCAN is typically 20 to 30% too narrow, by our tests."], "values": {"host_band_gap_eV": 4.32, "stable_charges": [0], "transition_levels": []}, "structure": {"cell": {"a": 3.151, "b": 9.453, "c": 4.451}, "sites": [["Ga", "4d", 0, 0.3341, 0], ["Al", "2a", 0, 0, 0.0011], ["N", "2b", 0, 0.5, 0.7377], ["N", "4d", 0, 0.1627, 0.7565]], "relaxed_in": "r²SCAN", "starting_structure": "a calculated one from the Alexandria database"}, "ground_state": {"method": "r²SCAN", "program": "our DFT code", "energy_above_hull_meV_per_atom": 13, "magnetic_order": "none"}, "notes_on_the_results": {"notes": ["Charges from +2 to −2 were calculated, in a supercell of 72 atoms whose images lie 9.5 Å apart. There, at one mean-value k-point, away from Γ, VASP relaxed 16 defect structures with PBEsol, and then, with r²SCAN, the best at each charge that the defect held. A relaxation stops, often at its first step in the second functional, once it is predicted to gain under 4 meV more in the first or 8 meV in the second, and that gain is counted. One that runs out of steps may have up to 50 meV left. The size correction (after Kumagai and Oba) uses a static permittivity of 9.2.", "VASP then ran DD-RSH-CAM on one of the defect's structures and on the perfect cell, with the atoms held. Those are the states that were stable in r²SCAN or might become so, and the hybrid hasn't tested any other charge. The valence-band top is the perfect cell's highest level, moved by r²SCAN's step from its k-point to the true top, and the gap of 4.3 eV is DD-RSH-CAM's by our DFT code. DD-RSH-CAM's share of exact exchange falls from 100% at short range to 20% at long range, which is the inverse of the crystal's electronic permittivity, and is half way between at 0.3 Å.", "The defect is neutral at every Fermi level, with no level found in the gap. No positive state was found to be stable in the gap. No negative state was found to be stable in the gap.", "Counting from the valence-band top, the study from r²SCAN's energies, in HSE06's gap of 3.8 eV, has no level in the gap.", "At a charge of 0, it has 4 N at 1.95 Å, where Al had 4 N at 1.89 Å."]}, "run_times": {"this_property": ["Our DFT code, r²SCAN DFPT permittivity and Born charges with their ground state (6 atoms, 240 k-points, further k-points of its own for the field's response): 14 s on 4 vCPUs (Intel Xeon 6975P-C).", "Our DFT code, RPA@r²SCAN dielectric matrix at one q-point with its ground state (6 atoms, 9 k-points, 595 empty bands, 150 eV screening cutoff): 7 s on 4 vCPUs (AMD EPYC).", "Our DFT code, DD-RSH-CAM single point (6 atoms, 135 k-points): 11 s on 16 vCPUs (Intel Xeon).", "Our DFT code, r²SCAN single point (6 atoms, 135 k-points): 6 s on 4 vCPUs (Intel Xeon Platinum 8488C).", "Our DFT code, HSE06 single point (6 atoms, 135 k-points): 12 s on 16 vCPUs (AMD EPYC).", "Our DFT code, r²SCAN single point with band energies (6 atoms, 243 k-points, bands at 4 k-points): 9 s on 4 vCPUs (Intel Xeon Platinum 8175M).", "Our DFT code, r²SCAN DFPT Γ-point phonons, permittivity and Born charges with their ground state (6 atoms, 240 k-points, further k-points of its own for the field's response): 40 s on 4 vCPUs (Intel Xeon 6975P-C).", "pydefect, finite-size charge corrections, 15 runs: 2 to 3 s each on 4 vCPUs (AMD EPYC), summing to 32 s.", "Its runs, timed or not, include those on the perfect crystal, and the semilocal search for the defect's structures."]}}